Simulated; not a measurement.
{"formula": "SrBi2Nb2O9", "space_group": "Cmc2_1", "property": "relaxed structure and ground state", "method": {"name": "PBE", "program": "VASP 6.6.1", "in_general": "The crystal is relaxed with density functional theory in VASP, a plane-wave PAW code, using PBE, a GGA functional, with spin. DFT starts from a learned potential's guess (PET-MAD or PET-OMat) where that lies near the starting structure, and from the starting structure too where the guess goes far. A few collinear magnetic orders are tried wherever a moment survives, and the relaxation keeps the starting symmetry unless such an order lowers it. All this is at 0 K, for perfectly ordered crystals, without zero-point energy, spin–orbit coupling, a Hubbard U or long-range dispersion forces. VASP gives the energies, forces and stresses, and our own optimiser moves the atoms and the cell, with the stress corrected for the finite cutoff.", "caveats": ["Spin–orbit coupling, which is left out, may narrow this gap. In our tests on 266 insulators with bismuth, pooled over methods from PBE and r²SCAN to hybrids and G₀W₀, it took 0.45 eV off the gap in the median, and up to 1.7."]}, "values": {"volume_Å3_per_atom": 14.43, "density_g_per_cm3": 6.87, "formation_energy_eV_per_atom": -2.286, "band_gap_eV": 2.59, "least_direct_gap_eV": 2.59, "magnetic_order": "none"}, "structure": {"cell": {"a": 25.345, "b": 5.625, "c": 5.667}, "sites": [["Sr", "4a", 0, 0.2498, 0], ["Bi", "8b", 0.1999, 0.2168, 0.088], ["Nb", "8b", 0.0823, 0.2508, 0.4962], ["O", "4a", 0, 0.3009, 0.4561], ["O", "8b", 0.0661, 0.0204, 0.7328], ["O", "8b", 0.0846, 0.4771, 0.1949], ["O", "8b", 0.1545, 0.1772, 0.4582], ["O", "8b", 0.2495, 0.48, 0.2934]], "relaxed_in": "PBE", "starting_structure": "a calculated one from the Materials Project", "before_relaxation": {"space_group": "Cmc2_1", "cell": {"a": 25.405, "b": 5.648, "c": 5.688}, "sites": [["Sr", "4a", 0, 0.2484, 0], ["Bi", "8b", 0.2003, 0.2138, 0.0822], ["Nb", "8b", 0.0827, 0.2513, 0.4919], ["O", "4a", 0, 0.3065, 0.4506], ["O", "8b", 0.0653, 0.0242, 0.7326], ["O", "8b", 0.0863, 0.471, 0.1856], ["O", "8b", 0.1551, 0.1689, 0.4544], ["O", "8b", 0.2493, 0.4784, 0.291]]}}, "notes_on_the_results": {"notes": ["Relaxed SrBi₂Nb₂O₉: space group Cmc2_1, 28 atoms in the primitive cell, 14.43 Å³ per atom, 6.87 g/cm³", "Neighbours: Sr has 12 O (8 at 2.54 to 2.73 and 4 at 3.10 to 3.15 Å) [distorted SrO₁₂ cuboctahedron]. Bi has 6 O at 2.18 to 2.70 Å. Nb has 6 O at 1.89 to 2.17 Å [NbO₆ octahedron, uneven bonds, angles 80 to 102°]. O1 has 2 Nb at 2.12 Å (160° apart) and 4 Sr (2 at 2.54 to 2.60 and 2 at 3.10 to 3.11 Å). O2 has 2 Nb at 1.91 and 2.17 Å (157° apart) and 2 Sr at 2.60 and 2.62 Å. O3 has 2 Nb at 1.90 and 2.13 Å (163° apart) and 2 Sr at 2.73 and 3.15 Å. O4 has 1 Nb at 1.89 Å and 2 Bi at 2.40 and 2.60 Å. O5 has 4 Bi (3 at 2.18 to 2.38 and 1 at 2.70 Å). The shortest Sr–Nb distance is 3.50 Å, Bi–Bi 3.74 Å, Bi–Nb 3.78 Å, Nb–Nb 3.99 Å and Sr–Sr 3.99 Å.", "Formation energy: −2.286 eV per atom, from fcc Sr (space group Fm-3m), rhombohedral Bi (space group R-3m), bcc Nb (space group Im-3m) and O₂ molecules.", "Magnetism: no moments survive from a start with parallel spins.", "Band gap (PBE): 2.59 eV, direct, at the zone-boundary point k = (1, 0, 0). The conduction bands are as low at Γ, to within 0.01 eV. Spin–orbit coupling, which is left out, may narrow this gap. In our tests on 266 insulators with bismuth, pooled over methods from PBE and r²SCAN to hybrids and G₀W₀, it took 0.45 eV off the gap in the median, and up to 1.7. Here k is in the reciprocal axes of the conventional cell."]}, "run_times": {"this_calculation": ["The learned potential PET-MAD, first guess at the structure, which DFT may not use (28 atoms): 14 s on 4 vCPUs (AMD EPYC).", "VASP, PBE single point, 2 runs (28 atoms): 3.5 min (20 k-points, spin-polarised, light settings) and 4.2 min (60 k-points) on 32 vCPUs (Intel Xeon).", "The learned potential PET-OMat, finite-difference Hessian to precondition DFT's relaxation (28 atoms): 15 s on 4 vCPUs (AMD EPYC).", "VASP, PBE relaxation (28 atoms, 20 k-points, 6 steps): 12 min on 32 vCPUs (AMD EPYC).", "VASP, PBE single point with band energies (28 atoms, 20 k-points, bands at 53 k-points): 6.6 min on 32 vCPUs (Intel Xeon).", "Together these used 14 vCPU-hours."]}}